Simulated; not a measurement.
{"formula": "Li2MnSnBr6", "space_group": "R3", "property": "Bader charges", "method": {"name": "r²SCAN+U+rVV10 (U = 1.7 eV on Mn), with Bader's analysis of the density", "program": "our DFT code", "known_error": "In our tests on over 100 crystals, our DFT code's and VASP's mean charges of an element differed by 0.01 e in the median, and by about 0.3 e at most, in perchlorates, where our DFT code's match a calculation with all the electrons."}, "notes": ["A Bader charge is not an oxidation state: in a salt it's usually smaller, and in an alloy it also counts how the atoms share the space.", "Our own script averages the atoms' charges, and gives any maximum of the density on a bond between two like atoms of a non-metal or metalloid to those atoms.", "The values leave out spin–orbit coupling.", "The remaining notes are on the crystal's structure and ground state.", "In our tests on five chlorides and bromides, the gap in r²SCAN with a U was up to 1.5 eV too narrow.", "With spin–orbit coupling a gap in r²SCAN+U+rVV10 is usually too narrow, so it needn't be nearer the real one than the gap without.", "r²SCAN+U+rVV10 can choose the wrong magnetic order, or give one to a crystal that really has none."], "structure": {"cell": {"a": 6.914, "c": 19.048}, "sites": [["Li", "3a", 0, 0, 0], ["Li", "3a", 0, 0, 0.4943], ["Mn", "3a", 0, 0, 0.6858], ["Sn", "3a", 0, 0, 0.191], ["Br", "9b", 0.0019, 0.3382, 0.7548], ["Br", "9b", 0.0139, 0.631, 0.2611]], "relaxed_in": "r²SCAN+U+rVV10 (U = 1.7 eV on Mn)", "starting_structure": "a calculated one from the Alexandria database"}, "values": {"mean_charges_e": {"Li": 0.91, "Mn": 1.37, "Sn": 1.21, "Br": -0.73}, "mean_basin_volumes_Å3": {"Li": 3.9, "Mn": 12.5, "Sn": 23.4, "Br": 36.5}}, "ground_state": {"method": "r²SCAN+U+rVV10", "program": "our DFT code", "energy_above_hull_meV_per_atom": 40, "magnetic_order": "antiferromagnetic"}, "run_times": {"this_property": ["Our DFT code, r²SCAN+U+rVV10 single point with Bader charges (20 atoms, 100 k-points, spin-polarised): 2.2 min on 16 vCPUs (Intel Xeon)."]}}